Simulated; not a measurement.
{"formula": "Sr4Au2O", "space_group": "I4/mmm", "property": "Mössbauer parameters", "of": {"nucleus": "197Au"}, "method": {"name": "r²SCAN", "program": "dft", "known_error": "Those of linear gold(I) were 11 to 38% too small, and those of square-planar gold(III) up to 1.9 mm/s off, most of all where the measured one is near zero."}, "notes": ["Spin–orbit coupling is left out, which can move the gradients at and beside Au. In our tests it moved some heavy elements' by next to nothing, and Bi's in Bi₂Se₃ by over half.", "The line was fitted to shifts from −1.47 to +2.45 mm/s, so one outside that range may be further off."], "values": {"sites": {"Au": {"isomer_shift_mm_per_s": null, "quadrupole_splitting_mm_per_s": 1.35, "Vzz_1e21_V_per_m2": 12.7, "asymmetry": 0, "Vzz_axis": "along c (towards a neighbouring Sr)"}}}, "structure": {"cell": {"a": 4.948, "c": 16.33}, "sites": [["Sr", "4c", 0, 0.5, 0], ["Sr", "4e", 0, 0, 0.1748], ["Au", "4e", 0, 0, 0.3675], ["O", "2a", 0, 0, 0]], "relaxed_in": "r²SCAN", "starting_structure": "a calculated one from the Alexandria database"}, "ground_state": {"method": "r²SCAN", "program": "dft", "energy_above_hull_meV_per_atom": 72, "magnetic_order": "none"}, "notes_on_the_results": {"notes": ["The parameters are for atoms at rest. Velocities are for the γ ray of 77.3 keV. The splitting has the sign of eQVzz, for the ground level's tabulated quadrupole moment Q of +547 mb (Stone, IAEA, INDC(NDS)-0833, 2021).", "At Au the isomer shift comes out as +6.87 mm/s.", "By Löwdin's projections in the DFT code, Au's d orbitals hold 9.71 electrons, and dxy + dx²−y² − (dxz + dyz)/2 − dz² is +0.01, with z along the axis of Vzz. These counts move charge from anions to cations, so they compare only between sites with like neighbours, and to about 0.03 electron. A positive imbalance makes Vzz more positive, but uneven p orbitals, which aren't counted, often outweigh it.", "The isomer shift is against a source in Pt, from the density at the nucleus by a straight line that is fitted to the measured shifts of 12 sites. It misses those by nearly a fifth of their range, so the shift isn't given as a value."]}, "run_times": {"this_property": ["r²SCAN single point with electric field gradients (7 atoms, 2,304 k-points): 94 s on 4 vCPUs (Intel Xeon).", "r²SCAN single point with electric field gradients on a coarser k-mesh as a check (7 atoms, 972 k-points): 21 s on 4 vCPUs (Intel Xeon).", "r²SCAN single point (7 atoms, 512 k-points): 20 s on 4 vCPUs (AMD EPYC).", "Together these used 9.0 vCPU-minutes."]}}